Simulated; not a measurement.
{"formula": "Cu3Mg2SbO6", "space_group": "R-3c", "property": "refractive index and optical absorption", "method": {"name": "r²SCAN by independent particles, moved to HSE06's gap, without excitons, local fields, phonons or spin–orbit coupling", "program": "dft", "known_error": "In our tests on 54 crystals with direct gaps over 1.2 eV, it missed the refractive index measured below the gap by 3% on average, while Abbe numbers were about a quarter too high, and absorption near the edge was often only half the measured."}, "notes": ["If p, d or f levels of Sb form a band edge, spin–orbit coupling mixes them, which can brighten a weak or forbidden transition, though not one that parity forbids, and can shrink the spread between polarisations.", "The onsets share the error of HSE06's gap. In our tests on 80 compounds of Cu or Ag, HSE06 missed the measured gap by 0.35 eV on average, and was usually too narrow.", "The remaining notes are on the crystal's structure and ground state.", "r²SCAN puts Cu's and Ag's filled d levels too high, so such a compound's gap is typically 0.8 to 1.5 eV too narrow, and can close."], "structure": {"cell": {"a": 5.351, "c": 34.383}, "sites": [["Cu", "18e", 0.3482, 0, 0.25], ["Mg", "12c", 0, 0, 0.1671], ["Sb", "6b", 0, 0, 0], ["O", "36f", 0.0012, 0.3203, 0.5299]], "relaxed_in": "r²SCAN", "starting_structure": "a calculated one from the Open Quantum Materials Database"}, "values": {"refractive_index_at_long_wavelengths": 2.09, "electronic_permittivity": 4.38, "refractive_index_at_589_nm": 2.19, "refractive_index_at_589_nm_by_polarisation": {"across c": 2.27, "along c": 2.02}, "birefringence_at_long_wavelengths": 0.19, "birefringence_at_589_nm": 0.25, "abbe_number": null, "onset_of_direct_absorption_at_1_per_μm_eV": 3.5, "onset_above_band_gap_eV": 1.0, "onset_of_direct_absorption_at_10_per_μm_eV": 3.89, "direct_absorption_at_589_nm_per_μm": 0, "efficiency_of_an_ideal_solar_cell_0.5_μm_thick_by_direct_absorption_percent": 2.0}, "ground_state": {"method": "r²SCAN", "program": "dft", "energy_above_hull_meV_per_atom": 0, "magnetic_order": "none"}, "notes_on_the_results": {"notes": ["Every transition is moved up by 1.07 eV, which makes the least direct gap 2.50 eV, as in HSE06. That is also its band gap.", "The transition across r²SCAN's least direct gap, at Γ, is forbidden or nearly so: its Kane energy 2|p|²/m is under 0.01 eV. No transition at that point up to 3.0 eV higher has a mean Kane energy of 1 eV.", "Direct absorption that is under 1 per μm, but can still matter in a thick piece, begins at the least direct gap of 2.50 eV.", "Some polarisation reaches 1 per μm at 3.44 eV, and at 3.72 eV all of them do, a spread of 0.28 eV. By axis, it is first reached at 3.44 eV across c and 3.72 eV along c.", "Up to 10 eV, the mean ε₂, smoothed, has peaks of 2.2 at 4.1 eV, 8.1 at 5.2 eV and 2.6 at 8.8 eV.", "The mean index rises by 0.0790 from 656 to 486 nm, for an Abbe number of 15.0, which doesn't count, since the crystal absorbs at or near those wavelengths.", "Sunlight (AM1.5G) offers 6.2 mA/cm² above the band gap of 2.50 eV, of which a film 500 nm thick on a mirror, with no reflection at its front, absorbs 1.0. With only the radiative loss of a perfect absorber with that gap, a film's efficiency would be 2.0%."]}, "run_times": {"this_property": ["HSE06 single point (24 atoms, 50 k-points): 28 s on 16 vCPUs (AMD EPYC).", "r²SCAN single point with independent-particle optics, 2 runs (24 atoms, 64 k-points): 18 s (1 k-point for the optics, 31 empty bands) and 7.3 min (65 empty bands) on 4 vCPUs (AMD EPYC).", "Together these used 38 vCPU-minutes."]}}